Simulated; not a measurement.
{"formula": "TlMoHBr6", "space_group": "C2", "property": "magnetic ground state among collinear orders", "method": {"name": "r²SCAN+U+rVV10 (U = 2.7 eV on Mo)", "program": "dft", "known_error": "On oxides and halides with a U in our tests, it told rightly whether a magnet has a net moment or is an antiferromagnet in 158 of 184, missed measured ordered moments by 0.3 μB on average, and gave an order to 10 of 11 that really have none. Its competing phases and elements may have used any of our builds. Put on one zero, their energies agreed within 0.13 meV per atom in nine of ten, but about one magnetic run in fifty ended in another state."}, "notes": ["The moments are spins alone, and a site's is that within a sphere whose radius is about 0.4 of its atom's shortest bond. That holds only a third to three quarters of a 4d or 5d ion's spin.", "A label such as Br2 counts that element's sites, in the structure's order.", "The values with spin–orbit coupling rest on a further run, with no atom moved and the spins started along c. All the others leave it out."], "caution": "Some of these results are doubtful; see the notes after them.", "values": {"magnetic_order": "antiferromagnetic", "kind_of_order_is_decided_in_this_method": true, "net_moment_μB_per_formula_unit": 0.0, "site_moments_μB": {"Tl": [0.19, -0.19], "Mo": [2.2, -2.2], "Br2": [0.11, -0.11], "Br3": [0.08, -0.08]}, "with_spin_orbit": {"sizes_of_spin_moments_μB": {"Tl": 0.19, "Mo": 2.2}}, "without_it_on_the_same_k_points": {"sizes_of_spin_moments_μB": {"Tl": 0.19, "Mo": 2.2}}, "list_of_orders": [{"order": "the ground state's order (spins opposed in all of the Mo–Mo pairs at 6.56 Å, none at 6.93 Å and none at 7.29 Å)", "energy_meV_per_magnetic_atom": -5.5}, {"order": "spins opposed in half of the Mo–Mo pairs at 6.56 Å, none at 6.93 Å and none at 7.29 Å", "energy_meV_per_magnetic_atom": -2.9}, {"order": "parallel spins", "energy_meV_per_magnetic_atom": 0}, {"order": "spins opposed in none of the Mo–Mo pairs at 6.56 Å, all at 6.93 Å and half at 7.29 Å", "energy_meV_per_magnetic_atom": 77}]}, "structure": {"cell": {"a": 6.924, "b": 12.813, "c": 6.562, "beta": 112.99}, "sites": [["Tl", "2a", 0, 0, 0], ["Mo", "2a", 0, 0.3086, 0], ["H", "2b", 0, 0.3092, 0.5], ["Br", "4c", 0.2131, 0.3018, 0.7438], ["Br", "4c", 0.237, 0.4542, 0.2486], ["Br", "4c", 0.2446, 0.6693, 0.7508]], "relaxed_in": "r²SCAN+U+rVV10 (U = 2.7 eV on Mo)", "starting_structure": "a calculated one from the Alexandria database"}, "ground_state": {"method": "r²SCAN+U+rVV10", "program": "dft", "energy_above_hull_meV_per_atom": 69}, "notes_on_the_results": {"notes": ["By their coarse meshes of k-points, the list's energies can be several meV off.", "The crystal's relaxation began in space group P1 with 9 atoms in the primitive cell, and ended within 0.03 Å of the higher symmetry of space group C2.", "Spins are opposed in all of the Mo–Mo pairs at 6.56 Å and in none at 6.92 Å. The spins form alternating (001) layers, 6.0 Å apart. With its spins parallel, the net moment is 2.00 μB per formula unit, which counts the spin outside the spheres too.", "This is the lowest state found from 14 collinear starts. The list's distances and energies, per Mo, are from rougher runs with fewer k-points, on the structure relaxed from parallel spins. With the two compared states relaxed and with the full k-points, this state lies 5.7 meV per Mo below parallel spins. The list leaves out further states, from +84 up.", "The gap in r²SCAN+U+rVV10 may be too narrow, but a U on Mo or W can also open a gap in a crystal that is really a metal."]}}